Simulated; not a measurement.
{"formula": "Ca2TeO5", "space_group": "P2_1/c", "property": "relaxed structure and formation energy", "method": {"name": "r²SCAN", "program": "dft", "known_error": "On oxides and halides in our tests, it missed measured formation enthalpies by 0.07 eV per atom and volumes by 1% on average. Its competing phases and elements may have used any of our builds. Put on one zero, their energies agreed within 0.13 meV per atom in nine of ten, but about one magnetic run in fifty ended in another state."}, "notes": ["A learned potential took the relaxation's first steps, and DFT finished it. No distortion of lower symmetry was looked for, except any that an order of spins or orbitals brings, so the crystal may be unstable against one.", "The values with spin–orbit coupling rest on a further run, with no atom moved. All the others leave it out.", "The hull is built from a list of measured and predicted phases of these elements, in the same method. Most of those were relaxed by a learned potential and then loosely by DFT, which in a few left the potential's cell as it was.", "A label such as Ca1 counts that element's sites, in the structure's order.", "The formation energy is relative to fcc Ca, trigonal Te and O₂ molecules.", "The gap in r²SCAN is typically 20 to 30% too narrow, by our tests."], "values": {"formation_energy_eV_per_atom": -2.377, "energy_above_hull_meV_per_atom": 2, "cohesive_energy_eV_per_atom": 4.96, "band_gap_eV": 3.4, "gap_is_direct": false, "least_direct_gap_eV": 3.44, "density_g_per_cm3": 4.55, "volume_Å3_per_atom": 13.12, "magnetic_order": "none", "formation_energy_with_spin_orbit_eV_per_atom": -2.368, "band_gap_with_spin_orbit_eV": 3.41, "least_direct_gap_with_spin_orbit_eV": 3.45, "dimensions_of_bonding": 3, "is_polar": false, "nearest_neighbours_Å": {"Te–O": 1.88, "Ca–O": 2.28}, "neighbours": {"Ca1": "7 O at 2.28 to 2.59 Å", "Ca2": "7 O at 2.29 to 2.73 Å", "Te1 and Te2": "6 O at 1.88 to 2.00 Å [TeO₆ octahedron, angles 83 to 97°]", "O1": "1 Te at 1.90 Å and 3 Ca (1 at 2.30, 1 at 2.37 and 1 at 2.69 Å)", "O2, O4 and O5": "1 Te at 1.88 to 1.93 Å and 3 Ca at 2.28 to 2.73 Å", "O3": "2 Te at 1.99 and 2.00 Å (138° apart) and 2 Ca at 2.46 and 2.52 Å"}, "shortest_distances_of_other_pairs_Å": {"Ca–Ca": 3.38}, "lowest_mixture_of_other_formulas": [{"formula": "Ca5Te3O14", "space_group": "Cmce", "share_of_atoms": 0.688, "formation_energy_eV_per_atom": -2.271, "structure_is_from": "the Materials Project"}, {"formula": "Ca3TeO6", "space_group": "P2_1/c", "share_of_atoms": 0.312, "formation_energy_eV_per_atom": -2.618, "structure_is_from": "the Materials Project"}], "energy_above_that_mixture_meV_per_atom": 2}, "structure": {"cell": {"a": 7.441, "b": 5.367, "c": 11.075, "beta": 108.29}, "sites": [["Ca", "4e", 0.1558, 0.0603, 0.3171], ["Ca", "4e", 0.3405, 0.5048, 0.1358], ["Te", "2a", 0, 0, 0], ["Te", "2b", 0.5, 0, 0], ["O", "4e", 0.0174, 0.2382, 0.619], ["O", "4e", 0.1079, 0.7118, 0.6411], ["O", "4e", 0.2511, 0.1348, 0.9997], ["O", "4e", 0.3982, 0.6973, 0.9229], ["O", "4e", 0.4471, 0.1609, 0.8362]], "relaxed_in": "r²SCAN", "before_relaxation": {"source": "a guess, made by putting other elements into another crystal's structure, and relaxing or resizing it with learned potentials", "space_group": "P2_1/c", "cell": {"a": 7.462, "b": 5.364, "c": 11.057, "beta": 108.02}, "sites": [["Ca", "4e", 0.1553, 0.0595, 0.3171], ["Ca", "4e", 0.3417, 0.5039, 0.1364], ["Te", "2a", 0, 0, 0], ["Te", "2b", 0.5, 0, 0], ["O", "4e", 0.0179, 0.2382, 0.6203], ["O", "4e", 0.1087, 0.7139, 0.641], ["O", "4e", 0.2507, 0.1383, 0.9988], ["O", "4e", 0.3968, 0.6966, 0.9224], ["O", "4e", 0.4481, 0.162, 0.8357]]}}, "notes_on_the_results": {"notes": ["Through its 7 O, Ca1 shares edges with 6 Ca and 3 Te, and corners with 1 Ca and 2 Te. Through its 7 O, Ca2 shares edges with 5 Ca and 3 Te, and corners with 3 Ca and 2 Te. Through its 6 O, each Te shares edges with 6 Ca, and corners with 4 Ca and 2 Te (Te–O–Te 138°).", "Another structure of this formula, one from Alexandria in space group C2/c, lies 6 meV per atom above the crystal.", "The relaxed crystal is itself among the listed phases, one built by analogy with a form of Ca₂UO₅.", "No moments survive from a start with parallel spins.", "The band gap is indirect, from the zone-boundary point k = (0, 0.5, 0.5) to Γ. The least direct gap lies at Γ. Here k is in the reciprocal axes of the conventional cell."]}, "run_times": {"relaxation_and_ground_state": ["The learned potential PET-MAD, first guess at the structure, which DFT may not use (32 atoms): 15 s on 4 vCPUs (AMD EPYC).", "r²SCAN single point, 2 runs (32 atoms): 12 s (24 k-points, spin-polarised) and 17 s (96 k-points) on 16 vCPUs (AMD EPYC).", "r²SCAN single point (32 atoms, 18 k-points): 17 s on 4 vCPUs (AMD EPYC).", "r²SCAN relaxation (32 atoms, 24 k-points, 5 steps): 12 s on 16 vCPUs (AMD EPYC).", "r²SCAN single point with band energies, 2 runs (32 atoms, 24 k-points): 10 s (bands at 21 k-points) and 30 s (bands at 76 k-points) on 16 vCPUs (AMD EPYC).", "r²SCAN+SOC single point with band energies (32 atoms, 18 k-points, bands at 13 k-points): 29 s on 16 vCPUs (AMD EPYC).", "Together these used 31 vCPU-minutes."]}}